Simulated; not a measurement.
{"formula": "C9H5Cl2NO", "space_group": "P2/c", "property": "relaxed structure and formation energy", "method": {"name": "r²SCAN+rVV10", "program": "dft", "known_error": "On molecular and organic crystals with hydrogen in our tests, none with a Hubbard U, it put 14 formation energies 0.1 eV per atom below their measured enthalpies, and made volumes 5% too small, on average. Its competing phases and elements may have used any of our builds. Put on one zero, their energies agreed within 0.13 meV per atom in nine of ten, but about one magnetic run in fifty ended in another state."}, "notes": ["The hull is built from a list of measured and predicted phases of these elements, in the same method. Most of those were relaxed by a learned potential and then loosely by DFT, which in a few left the potential's cell as it was.", "The formation energy leaves out zero-point energy, which matters with so much hydrogen.", "The cohesive energy is relative to free atoms, and not to free molecules.", "An organic compound can lie far above the hull and still keep, since its bonds change only over high barriers.", "The groups are judged by their atoms' distances, and leave out bonds to metals.", "A label such as C1 counts that element's sites, in the structure's order.", "The formation energy is relative to graphite, H₂ molecules, O₂ molecules, N₂ molecules and Cl₂ molecules.", "Our list of phases has no other structure of this formula, so none was compared.", "In a crystal of molecules, the gap in r²SCAN+rVV10 was typically 35 to 45% narrower than by G₀W₀ in our tests."], "values": {"formation_energy_eV_per_atom": -0.14, "energy_above_hull_meV_per_atom": 282, "cohesive_energy_eV_per_atom": 5.21, "band_gap_eV": 2.33, "gap_is_direct": true, "least_direct_gap_eV": 2.33, "density_g_per_cm3": 1.75, "volume_Å3_per_atom": 11.31, "magnetic_order": "none", "covalent_groups_of_non_metals_per_formula_unit": {"C9H5Cl2NO": 1}, "dimensions_of_bonding": 0, "is_polar": false, "nearest_neighbours_Å": {"H–O": 1.0, "C–H": 1.08, "C–N": 1.32, "C–O": 1.33, "C–C": 1.37, "C–Cl": 1.73}, "neighbours": {"C1": "1 H at 1.09 Å, 1 N at 1.32 Å and 1 C at 1.40 Å (N–C–C 123°)", "C2, C5 and C9": "1 H at 1.08 Å and 2 C at 1.37 to 1.41 Å (C–C–C 119 to 120°)", "C3": "1 N at 1.35 Å and 2 C at 1.43 Å", "C4": "1 O at 1.33 Å and 2 C at 1.38 and 1.43 Å", "C6": "3 C (2 at 1.41 and 1 at 1.43 Å)", "C7 and C8": "2 C at 1.37 to 1.41 Å (121 to 122° apart) and 1 Cl at 1.73 to 1.74 Å", "H1, H3, H4 and H5": "1 C at 1.08 to 1.09 Å", "H2": "1 O at 1.00 Å, facing 1 N at 1.75 Å (O–H···N 151°)", "O": "1 H at 1.00 Å and 1 C at 1.33 Å", "N": "2 C at 1.32 and 1.35 Å (119° apart)", "Cl1 and Cl2": "1 C at 1.73 to 1.74 Å"}, "lowest_mixture_of_other_formulas": [{"formula": "C", "share_of_atoms": 0.472}, {"formula": "NH4(HCl)3Cl", "space_group": "R3c", "share_of_atoms": 0.222, "formation_energy_eV_per_atom": -0.674, "structure_is_by_analogy": true}, {"formula": "NH4Cl", "space_group": "P-43m", "share_of_atoms": 0.222, "formation_energy_eV_per_atom": -0.706, "structure_is_from": "the Materials Project"}, {"formula": "CO2", "space_group": "Pa-3", "share_of_atoms": 0.083, "formation_energy_eV_per_atom": -1.384, "structure_is_from": "the Materials Project"}], "energy_above_that_mixture_meV_per_atom": 282}, "structure": {"cell": {"a": 15.451, "b": 3.746, "c": 16.02, "beta": 118.52}, "sites": [["C", "4g", 0.0589, 0.093, 0.4309], ["C", "4g", 0.136, 0.1843, 0.5207], ["C", "4g", 0.1654, 0.1547, 0.8841], ["C", "4g", 0.1781, 0.3239, 0.811], ["C", "4g", 0.2306, 0.0975, 0.5419], ["C", "4g", 0.2484, 0.0792, 0.9742], ["C", "4g", 0.2727, 0.4221, 0.8318], ["C", "4g", 0.3428, 0.186, 0.99], ["C", "4g", 0.3548, 0.3552, 0.9204], ["H", "4g", 0.017, 0.1549, 0.0885], ["H", "4g", 0.0409, 0.2617, 0.7127], ["H", "4g", 0.1212, 0.3189, 0.5724], ["H", "4g", 0.2921, 0.1636, 0.6104], ["H", "4g", 0.4268, 0.4354, 0.9317], ["O", "4g", 0.103, 0.3897, 0.7254], ["N", "4g", 0.0725, 0.07, 0.865], ["Cl", "4g", 0.2915, 0.3758, 0.2449], ["Cl", "4g", 0.4453, 0.1013, 0.0988]], "relaxed_in": "r²SCAN+rVV10", "before_relaxation": {"source": "a measured one from the Crystallography Open Database", "space_group": "P2/c", "cell": {"a": 15.573, "b": 3.806, "c": 16.127, "beta": 118.03}, "sites": [["C", "4g", 0.061, 0.0957, 0.4298], ["C", "4g", 0.1366, 0.1807, 0.5195], ["C", "4g", 0.1675, 0.1498, 0.8847], ["C", "4g", 0.1812, 0.3148, 0.8122], ["C", "4g", 0.2301, 0.0924, 0.5411], ["C", "4g", 0.2487, 0.0788, 0.9735], ["C", "4g", 0.2742, 0.4115, 0.8323], ["C", "4g", 0.3419, 0.1866, 0.9887], ["C", "4g", 0.3549, 0.3496, 0.92], ["H", "4g", 0.0036, 0.1574, 0.0845], ["H", "4g", 0.0565, 0.271, 0.72], ["H", "4g", 0.123, 0.297, 0.5641], ["H", "4g", 0.2822, 0.1462, 0.6013], ["H", "4g", 0.418, 0.4206, 0.9316], ["O", "4g", 0.1064, 0.3767, 0.7264], ["N", "4g", 0.0746, 0.0643, 0.8644], ["Cl", "4g", 0.2937, 0.3897, 0.2459], ["Cl", "4g", 0.4426, 0.1074, 0.0972]]}}, "measured": ["Measured at an unlisted temperature: a = 15.573 Å, b = 3.806 Å, c = 16.127 Å and β = 118.03° (Ng, Acta Crystallographica E, 2009; COD 2221765). The relaxed volume is 3.4% smaller. In the measured cell, the relaxed fractional coordinates put every atom but H within 0.07 Å of its measured place, and every H within 0.22 Å. A measured place of H is often rough, above all where it was found with X-rays, which hardly see H and put it too near the atom that it is bonded to."], "notes_on_the_results": {"notes": ["DFT reaches this structure both by itself and after a learned potential has taken the relaxation's first steps. No distortion of lower symmetry was looked for, except any that an order of spins or orbitals brings, so the crystal may be unstable against one.", "The strongest bonds, judged by their lengths, form separate C₉H₅ONCl₂ groups, and the shortest contact between those is H–N at 1.75 Å. Between atoms other than H it is O–N at 2.67 Å.", "No moments survive from a start with parallel spins.", "The band gap is direct, at Γ. The valence bands are as high at the zone-boundary point k = (0.5, 0, 0), to within 0.01 eV. Here k is in the reciprocal axes of the conventional cell."]}, "run_times": {"relaxation_and_ground_state": ["The learned potential PET-MAD, first guess at the structure, which DFT may not use (72 atoms): 44 s on 4 vCPUs (AMD EPYC).", "r²SCAN+rVV10 single point, 2 runs (72 atoms, 18 k-points, spin-polarised): 18 to 27 s each on 16 vCPUs (Intel Xeon).", "r²SCAN+rVV10 relaxation, 5 runs (72 atoms): from 12 s (18 k-points, 2 steps) to 50 s (18 k-points, 15 steps) on 16 vCPUs (Intel Xeon), summing to 2.1 min.", "r²SCAN+rVV10 single point with band energies, 2 runs (72 atoms, 18 k-points): 13 s (bands at 21 k-points) and 23 s (bands at 37 k-points) on 16 vCPUs (Intel Xeon).", "Together these used 58 vCPU-minutes."]}}